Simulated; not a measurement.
{"formula": "EuCu5In", "space_group": "R-3m", "property": "magnetic ground state among collinear orders", "method": {"name": "r²SCAN", "program": "dft", "known_error": "On compounds whose moments are Eu's in our tests, it told rightly whether a magnet has a net moment or is an antiferromagnet in 40 of 65, gave a net moment to 25 of the 51 antiferromagnets, and gave moments to all 6 that have no magnetic order. Its competing phases and elements may have used any of our builds. Put on one zero, their energies agreed within 0.13 meV per atom in nine of ten, but about one magnetic run in fifty ended in another state."}, "notes": ["The moments are spins alone, and a site's is that within a sphere whose radius is about 0.4 of its atom's shortest bond.", "A label such as Eu1 counts that element's sites, in the structure's order.", "r²SCAN puts Eu's filled 4f levels too high, which narrows the gap of a compound of divalent Eu or closes it, and its volume can be 5% too small. It also binds trivalent Eu too weakly, by about 0.6 eV for each Eu atom beyond its usual error, in our test against measurement.", "r²SCAN can choose the wrong magnetic order in a metal."], "caution": "Some of these results are doubtful; see the notes after them.", "structure": {"cell": {"a": 5.042, "c": 30.181}, "sites": [["Eu", "3a", 0, 0, 0], ["Eu", "3b", 0, 0, 0.5], ["Cu", "6c", 0, 0, 0.1659], ["Cu", "6c", 0, 0, 0.3012], ["Cu", "18h", 0.1664, 0.8336, 0.901], ["In", "6c", 0, 0, 0.3892]], "relaxed_in": "r²SCAN", "starting_structure": "a measured one from the Crystallography Open Database"}, "values": {"magnetic_order": "antiferromagnetic", "kind_of_order_is_decided_in_this_method": true, "net_moment_μB_per_formula_unit": 0.0, "site_moments_μB": {"Eu1": [6.74, -6.74], "Eu2": [6.68, -6.68]}, "list_of_orders": [{"order": "the ground state's order (spins opposed in 2/3 of the Eu1–Eu1 pairs at 5.04 Å, none of the Eu2–Eu2 pairs at 5.04 Å and half of the Eu1–Eu2 pairs at 5.81 Å)", "energy_meV_per_magnetic_atom": -9.5}, {"order": "spins opposed in 2/3 of the Eu1–Eu1 pairs at 5.04 Å, 2/3 of the Eu2–Eu2 pairs at 5.04 Å and 1/3 of the Eu1–Eu2 pairs at 5.81 Å", "energy_meV_per_magnetic_atom": -4.1}, {"order": "spins opposed in 2/3 of the Eu1–Eu1 pairs at 5.04 Å, 2/3 of the Eu2–Eu2 pairs at 5.04 Å and half of the Eu1–Eu2 pairs at 5.81 Å", "energy_meV_per_magnetic_atom": -4.0}, {"order": "parallel spins", "energy_meV_per_magnetic_atom": 0}]}, "ground_state": {"method": "r²SCAN", "program": "dft", "energy_above_hull_meV_per_atom": 6}, "notes_on_the_results": {"notes": ["By their coarse meshes of k-points, the list's energies can be several meV off.", "Spins are opposed in 2/3 of the Eu1–Eu1 pairs at 5.04 Å and in none of the Eu2–Eu2 pairs at 5.04 Å.", "This is the lowest state found from seven collinear starts. The list's distances and energies, per Eu, are from rougher runs with fewer k-points, on the structure relaxed from parallel spins. With the full k-points, and relaxed only where that promised a gain, this state lies 8.9 meV per Eu below parallel spins. Relaxing this order promised next to no gain, so its structure is the one to which the parallel start relaxed. The list leaves out further states, from −3.3 up."]}}